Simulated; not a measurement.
{"material": "amorphous Zr₇₆Hf₁₂Ti₁₂ oxide", "nominal_atomic_percent": {"Hf": 4.0, "O": 66.67, "Ti": 4.0, "Zr": 25.33}, "how_its_cells_were_made": "The learned potential PET-MAD-S 1.6 cooled 6 melts of about 100 atoms (starting temperature 3200 to 3700 K) at 70 to 240 K/ps, with its pressure corrected to DFT's, to 45% of their starting temperature, and then to 300 K in a few ps. VASP, in r²SCAN+rVV10 without spin, then relaxed each glass's atoms and volume at 0 K. Springs kept the hot anions from pairing. So fast a quench leaves more disorder than a real glass has, and the composition may really crystallise or unmix.", "cell": "Number 5 of 6. One cell's values scatter about the glass's.", "atoms_in_the_cell": {"Hf": 4, "O": 66, "Ti": 4, "Zr": 25}, "structure": {"method": "A learned potential's quench, last relaxed in r²SCAN+rVV10 by our DFT code.", "cubic_cell_side_angstrom": 10.495, "positions_angstrom": {"Hf": [[7.61, 9.96, 6.42], [0.59, 0.1, 6.29], [2.57, 5.05, 9.44], [5.86, 1.99, 7.53]], "O": [[0.57, 8.07, 2.32], [3.9, 8.68, 8.04], [2.42, 6.38, 7.92], [2.11, 3.66, 8.05], [9.55, 9.79, 7.19], [7.9, 1.55, 6.86], [10.06, 4.35, 4.75], [8.38, 5.99, 6.74], [3.05, 5.55, 1.19], [2.49, 2.64, 5.24], [1.9, 5.14, 5.65], [1.95, 10.28, 7.77], [8.9, 7.21, 0.02], [3.91, 8.46, 4.91], [5.07, 10.34, 3.21], [0.09, 9.71, 4.49], [7.1, 8.96, 10.15], [6.34, 6.25, 4.71], [5.1, 7.45, 10.4], [2.27, 7.35, 10.27], [7.68, 8.34, 7.76], [10.36, 7.05, 4.46], [2.4, 0.09, 5.02], [6.19, 2.14, 9.56], [0.41, 9.27, 10.03], [2.7, 3.11, 10.47], [0.48, 5.16, 10.05], [5.27, 0.97, 5.76], [8.61, 3.86, 10.05], [1.77, 8.27, 6.23], [5.02, 6.53, 7.0], [2.28, 0.45, 0.05], [6.97, 6.05, 8.86], [9.45, 9.99, 1.58], [0.05, 1.96, 10.46], [3.88, 1.4, 7.89], [1.61, 3.66, 2.74], [5.82, 9.0, 6.15], [4.92, 10.38, 0.2], [6.43, 2.36, 3.62], [8.53, 0.52, 9.41], [7.12, 9.08, 2.6], [8.09, 0.45, 4.27], [6.88, 5.48, 1.07], [7.97, 8.4, 4.98], [10.09, 2.08, 2.67], [5.15, 3.56, 6.28], [7.54, 4.24, 4.87], [4.56, 4.75, 9.3], [1.52, 0.12, 2.41], [10.45, 5.49, 1.96], [4.49, 4.27, 3.59], [9.86, 4.07, 7.68], [5.29, 7.07, 2.45], [10.36, 7.35, 8.5], [3.45, 1.84, 2.79], [7.14, 3.67, 7.96], [7.18, 1.03, 1.28], [5.46, 3.52, 1.3], [8.23, 6.9, 2.82], [2.55, 6.75, 3.89], [3.18, 8.68, 2.1], [8.33, 3.75, 2.46], [0.39, 1.73, 7.72], [6.2, 10.45, 8.11], [10.49, 1.85, 5.25]], "Ti": [[0.38, 0.26, 0.8], [3.87, 7.21, 1.21], [6.56, 0.4, 10.14], [6.71, 0.56, 2.92]], "Zr": [[6.43, 4.56, 2.91], [8.98, 9.02, 9.18], [4.45, 2.51, 4.68], [0.36, 7.03, 0.62], [5.91, 8.19, 4.2], [6.32, 4.25, 10.0], [2.21, 1.71, 8.93], [3.13, 6.72, 6.03], [1.88, 8.72, 3.92], [8.99, 2.34, 8.55], [6.44, 5.14, 6.67], [3.92, 10.04, 6.5], [7.03, 7.47, 1.14], [3.51, 3.66, 1.73], [8.67, 2.6, 4.19], [1.78, 8.29, 8.46], [1.4, 1.76, 3.64], [8.62, 6.15, 4.77], [9.11, 5.71, 8.66], [9.94, 3.65, 1.18], [5.8, 7.96, 8.42], [9.2, 8.84, 3.28], [3.59, 0.09, 1.62], [0.89, 3.55, 6.41], [1.04, 5.48, 3.72]]}}, "density": {"method": "The volume that VASP's r²SCAN+rVV10 gave after the learned potential's quench.", "known_error": "It was 4% from the measured density (root mean square) in 45 oxide glasses and dense films.", "g_per_cm3": 6.09}, "thermal_conductivity": {"method": "Calculated by the harmonic theory of Allen and Feldman, in r²SCAN+rVV10 without spin, by our plane-wave PAW DFT code. That relaxed the cell's atoms again at its volume, to 0.003 eV/Å, and found its force constants by perturbation theory, at 500 eV and Γ. They were interpolated to 4×4×4 wavevectors, with the long-ranged forces of the Born charges. A mode's diffusivity sums its couplings to the others by the heat flux, and we gave that sum's delta function a Gaussian's standard deviation of 1.2 meV, which is four spacings of the lower half of the modes. The modes have Bose–Einstein statistics, and the structure is frozen at every temperature. Anharmonicity, the long free paths of sound waves, any electrons' heat and a film's interfaces are left out.", "known_error": "It usually reads low, and it failed its check on films. For about 55 bulk oxide glasses at room temperature, it gave a median 0.8 of the measured value, and 0.65 to 1.1 for eight in ten. About a quarter of those were measured as diffusivities, which we multiplied by our own heat capacities. For 19 oxide and nitride films the median was 0.8 too, but that range was 0.5 to 1.6, and it predicted the changes between one laboratory's films no better than assuming none. In–Zn and In–Ga–Zn oxides read 0.45 to 0.75, and no oxide of Hf or Zr could be checked. Other temperatures are nearly unchecked, and the cold values can be much lower still, as Si₃N₄'s was at 100 K.", "cautions": ["Some of these results are doubtful; see the notes after them."], "at_300_k_w_per_m_k": 1.09, "along_x_y_and_z_at_300_k_w_per_m_k": [1.16, 1.06, 1.07], "by_temperature_w_per_m_k": {"100 K": 0.489, "150 K": 0.72, "200 K": 0.889, "250 K": 1.01, "300 K": 1.09, "400 K": 1.2, "500 K": 1.26, "600 K": 1.29}, "notes_on_the_results": {"cautions": ["In this cell, the Bragg reflections are near or over our limit for a glass, so there may be some crystalline order."]}}, "dielectric_response": {"method": "Perturbation theory in r²SCAN+rVV10 by our DFT code, on a shifted 2×2×2 mesh, with the ions' part from the harmonic modes at Γ. One soft mode can dominate that part in a cell.", "known_error": "These weren't themselves checked against measurements. In 356 oxide cells both constants were a median 2% above those of a method in VASP, whose static constant erred by about 25% against measured oxides. That one was 1.6 to 1.8 times too high for five of nine films with much La or Zr, and only 0.4 to 0.6 of the four highest measured constants, those of Nb₂O₅, SrTa₂O₆, LaLuO₃ and a bismuth borate.", "electronic_dielectric_constant": 5.04, "static_dielectric_constant": 27.5, "mean_born_charges_e": {"Hf": 5.2, "O": -2.62, "Ti": 4.99, "Zr": 5.28}}, "notes_on_the_results": {"remarks": ["1 of the 6 melts showed Bragg peaks at first, and ended amorphous only when cooled again, faster."]}, "run_times": ["r²SCAN+rVV10 relaxation, perturbation theory with a field and Allen–Feldman sums in our DFT code (99 atoms): 510 s on 16 vCPUs (AMD EPYC)."]}